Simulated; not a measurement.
{"formula": "Fe3Ni3Al2", "space_group": "Pmmm", "property": "optical response and colour of a metal", "method": {"name": "r²SCAN", "program": "dft", "known_error": "In our tests on 21 metals, its reflectance near 633 nm missed the measured one by 4 percentage points in the median, but by 19 to 28 in copper, TiN and AuAl₂, and in an earlier test by 38 in VN."}, "notes": ["The spectrum is that of independent particles, without local fields or spin–orbit coupling. The free electrons' damping isn't calculated, but taken as 0.1 eV. The transitions between bands are smeared by 0.1 eV, and their lifetimes, which would smooth peaks and dips, are left out.", "A reflectance is a flat surface's at normal incidence, and the colour is that of its mirror reflection in daylight. They and ε are means over polarisations. The film is free-standing and has that mean ε, and the sunlight is AM1.5G. The sphere is far smaller than the wavelength, and a value for a range is a mean over photon energy.", "These are the figures of the magnetic order that is given, and can change much with that order. The plasma energy and colour can be far off if the moments are false.", "The lowest plasmon is taken as the first energy at which ε₁ rises through zero with an ε₂ under 2, or under 5 if that zero is sharp. The strongest peak of energy loss can lie far higher. Over 8 eV ε₁ often grazes zero, so the plasmon can be many eV wide, and another zero could have counted. Its energy hasn't been tested against measurement.", "The remaining notes are on the crystal's structure and ground state.", "r²SCAN puts the magnetic metals Cr, Fe and Co too low in energy beside many of their compounds, so one that has been made can seem unstable, most of all where that element is among its competing phases.", "r²SCAN can give a metal moments that are too large, or that the real one lacks, and can choose the wrong order."], "values": {"unscreened_plasma_energy_of_free_electrons_eV": 5.23, "least_unscreened_plasma_energy_over_polarisations_eV": 4.87, "polarisation_of_plasmon_and_onset": "none, as they are those of the mean ε", "lowest_plasmon_eV": 16.82, "interband_onset_eV": null, "reflectance_percent": {"450 nm": 51, "550 nm": 52, "633 nm": 52, "650 nm": 53}, "permittivity_at_633_nm": {"ε1": -1.6, "ε2": 16}, "interband_ε2": {"0.5 eV": 56, "0.75 eV": 43, "1 eV": 34, "1.25 eV": 23, "1.5 eV": 19, "2 eV": 15, "3 eV": 12, "5 eV": 7.0}, "plasmonic_quality_−ε1/ε2_at_633_nm": 0.1, "colour_CIELAB": {"L*": 77, "a*": -1, "b*": 1, "C*": 1}, "sunlight_absorbed_by_an_opaque_piece_percent": 39, "daylight_through_a_10_nm_film_percent": 27, "width_of_hyperbolic_range_eV": 0.0, "absorption_of_a_small_sphere_in_water_um2_per_um3": {"400 to 700 nm": 18, "700 to 1350 nm": 6.1}, "mean_interband_ε2_from_800_to_2500_nm": 33}, "structure": {"cell": {"a": 3.993, "b": 4.062, "c": 5.77}, "sites": [["Fe", "1a", 0, 0, 0], ["Fe", "2s", 0.5, 0, 0.248], ["Ni", "1c", 0, 0, 0.5], ["Ni", "1f", 0.5, 0.5, 0], ["Ni", "1h", 0.5, 0.5, 0.5], ["Al", "2r", 0, 0.5, 0.2536]], "relaxed_in": "r²SCAN", "starting_structure": "a calculated one from the Alexandria database"}, "ground_state": {"method": "r²SCAN", "program": "dft", "energy_above_hull_meV_per_atom": 75, "magnetic_order": "ferromagnetic"}, "notes_on_the_results": {"notes": ["The free electrons' plasma energy is 5.23 eV (5.4 along a, 5.4 along b and 4.9 along c). The mean ε₁ first rises through zero at 3.52 eV, but with an ε₂ of 9.1 that is too damped to count as a plasmon. The lowest zero that is sharp, or has little loss, is the plasmon at 16.82 eV.", "The mean ε₂ of the transitions between bands is already over 1 at 0.3 eV, the lowest energy that is looked at, so no onset is given. A clear window, in which it stays under 1 just above the plasmon, is looked for only where the plasmon lies under 5 eV.", "At 633 nm, by axis, ε is −5.0 + 15i along a, 0.89 + 15i along b and −0.57 + 16i along c. Depending on the polarisation, it reflects 57% along a, 48% along b and 51% along c, a contrast of 8 points by the unrounded values.", "The absorption of a small sphere of it in water has no strong, clear peak between 0.5 and 5 eV, but rises to 66 μm² per μm³ by 5 eV. The sphere's plasmon needs ε₁ near −3.5 and a small ε₂.", "From 5.15 eV to 6.05 eV, ε₁ is negative for one polarisation and positive for another, and that is the widest of several such stretches. But to count as hyperbolic it has to be larger in size than ε₂ in both, and no such range is 0.05 eV wide. Within that stretch it comes nearest at 5.92 eV, where ε is −0.42 + 6.0i along a, −0.30 + 6.5i along b and 0.39 + 5.9i along c."]}, "run_times": {"this_property": ["r²SCAN single point with independent-particle optics (8 atoms, 972 k-points, 486-point k-mesh for the optics, 123 bands, k·p interpolation between the k-points, spin-polarised): 84 s on 16 vCPUs (Intel Xeon)."]}}